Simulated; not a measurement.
{"formula": "MgPt4Cu3", "space_group": "Pmma", "property": "Bader charges", "method": {"name": "r²SCAN, with Bader's analysis of the density", "program": "our DFT code", "known_error": "In our tests on over 100 crystals, our DFT code's and VASP's mean charges of an element differed by 0.01 e in the median, and by about 0.3 e at most, in perchlorates, where our DFT code's match a calculation with all the electrons."}, "notes": ["Sites are numbered by element in the order of the structure's list, and are given only where an element's atoms differ by 0.05 e or more.", "A Bader charge is not an oxidation state: in a salt it's usually smaller, and in an alloy it also counts how the atoms share the space.", "Our own script averages the atoms' charges, and gives any maximum of the density on a bond between two like atoms of a non-metal or metalloid to those atoms.", "Electrons between the atoms, as in an electride, count as an atom's unless the density has a maximum there.", "The values leave out spin–orbit coupling."], "values": {"mean_charges_e": {"Mg": 1.63, "Pt": -0.67, "Cu": 0.34}, "charges_of_unlike_sites_e": {"Cu1": 0.32, "Cu2": 0.32, "Cu3": 0.39}, "mean_basin_volumes_Å3": {"Mg": 4.8, "Pt": 18.7, "Cu": 10.5}}, "structure": {"cell": {"a": 8.734, "b": 5.701, "c": 4.466}, "sites": [["Mg", "2a", 0, 0, 0], ["Pt", "4h", 0, 0.2534, 0.5], ["Pt", "4k", 0.25, 0.2568, 0.1035], ["Cu", "2b", 0, 0.5, 0], ["Cu", "2e", 0.25, 0, 0.5963], ["Cu", "2f", 0.25, 0.5, 0.6105]], "relaxed_in": "r²SCAN", "starting_structure": "a calculated one from the Alexandria database"}, "ground_state": {"method": "r²SCAN", "program": "our DFT code", "energy_above_hull_meV_per_atom": 56, "magnetic_order": "none"}, "run_times": {"this_property": ["Our DFT code, r²SCAN single point with Bader charges (16 atoms, 384 k-points): 31 s on 16 vCPUs (Intel Xeon)."]}}